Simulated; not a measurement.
{"formula": "CuGe2Se4", "space_group": "P-42m", "property": "optical response and colour of a metal", "method": {"name": "r²SCAN+rVV10", "program": "dft", "known_error": "In our tests on 21 metals, its reflectance near 633 nm missed the measured one by 4 percentage points in the median, but by 19 to 28 in copper, TiN and AuAl₂, and in an earlier test by 38 in VN."}, "notes": ["The spectrum is that of independent particles, without local fields or spin–orbit coupling. The free electrons' damping isn't calculated, but taken as 0.1 eV. The transitions between bands are smeared by 0.1 eV, and their lifetimes, which would smooth peaks and dips, are left out.", "A reflectance is a flat surface's at normal incidence, and the colour is that of its mirror reflection in daylight. They and ε are means over polarisations. The film is free-standing and has that mean ε, and the sunlight is AM1.5G. The sphere is far smaller than the wavelength, and a value for a range is a mean over photon energy. The dip is the lowest clear local minimum from 390 to 750 nm, and its place is only rough.", "The lowest plasmon is taken as the first energy at which ε₁ rises through zero with an ε₂ under 2, or under 5 if that zero is sharp. The strongest peak of energy loss can lie far higher."], "values": {"unscreened_plasma_energy_of_free_electrons_eV": 3.41, "least_unscreened_plasma_energy_over_polarisations_eV": 2.57, "polarisation_of_plasmon_and_onset": "across c", "lowest_plasmon_eV": 1.07, "interband_onset_eV": null, "width_of_clear_window_above_plasmon_eV": 0.0, "reflectance_percent": {"450 nm": 26, "550 nm": 26, "633 nm": 26, "650 nm": 26}, "permittivity_at_633_nm": {"ε1": 6.2, "ε2": 5.3}, "dip_in_reflectance": {"wavelength_nm": 700, "reflectance_percent": 25}, "interband_ε2": {"0.5 eV": 2.3, "0.75 eV": 1.6, "1 eV": 1.1, "1.25 eV": 4.8, "1.5 eV": 5.7, "2 eV": 5.2, "3 eV": 4.9, "5 eV": 9.9}, "colour_CIELAB": {"L*": 58, "a*": 0, "b*": -1, "C*": 1}, "sunlight_absorbed_by_an_opaque_piece_percent": 67, "daylight_through_a_10_nm_film_percent": 57, "width_of_hyperbolic_range_eV": 0.17, "absorption_of_a_small_sphere_in_water_um2_per_um3": {"400 to 700 nm": 11, "700 to 1350 nm": 11}, "mean_interband_ε2_from_800_to_2500_nm": 3.0}, "structure": {"cell": {"a": 5.574, "c": 5.374}, "sites": [["Cu", "1a", 0, 0, 0], ["Ge", "2f", 0.5, 0, 0.5], ["Se", "4n", 0.2613, 0.2613, 0.2266]], "relaxed_in": "r²SCAN+rVV10", "starting_structure": "a calculated one from the Alexandria database"}, "ground_state": {"method": "r²SCAN+rVV10", "program": "dft", "energy_above_hull_meV_per_atom": 88, "magnetic_order": "none"}, "notes_on_the_results": {"notes": ["The free electrons' plasma energy is 3.41 eV (3.8 across c and 2.6 along c). The plasmon is given for light polarised across c, where the crystal conducts best. With the transitions between bands, the lowest plasmon lies at 1.07 eV, where that polarisation's ε₁ rises through zero and ε₂, with the free electrons' part, is 3.1. With such a loss a zero counts only if its width is under a fifth of its energy, and this one's width is 0.18 eV, which depends on the assumed damping. By axis, the lowest plasmons are: 1.07 eV across c and 0.77 eV along c.", "Up to 8 eV, the mean ε₂ of the transitions between bands has local peaks of 12 at 4.7 eV and 7.8 at 7.0 eV. For light polarised across c, the ε₂ of the transitions between bands is already over 1 at 0.3 eV, the lowest energy that is looked at, so no onset is given. It is over 1 at the plasmon, so no clear window, in which it would stay under 1, opens there.", "At 633 nm, depending on the polarisation, it reflects 24% across c and 29% along c, a contrast of 5 points.", "Between 0.5 and 5 eV, a small sphere of it in water absorbs with its most prominent peak at 0.98 eV, where its cross-section for each volume is 24 μm² per μm³ and ε is −3.5 + 2.9i for the polarisation that absorbs most. By 5 eV that cross-section has risen further, to 44. The sphere's plasmon needs ε₁ near −3.5 and a small ε₂.", "From 0.82 eV to 0.99 eV the crystal is hyperbolic: ε₁ is negative for one polarisation and positive for another, and in both larger in size than ε₂. The loss matters least at 0.87 eV, where ε is −8.5 + 3.7i across c and 2.9 + 1.2i along c. Its lower end is set by the positive ε₁, and just beyond it ε is 1.3 + 1.4i along c. Its upper end is set by the negative ε₁, and just beyond it ε is −2.7 + 2.9i across c."]}, "run_times": {"this_property": ["r²SCAN+rVV10 single point with independent-particle optics (7 atoms, 360 k-points, 180-point k-mesh for the optics, 104 bands, k·p interpolation between the k-points): 59 s on 4 vCPUs (Intel Xeon)."]}}